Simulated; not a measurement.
{"formula": "CoCO3", "space_group": "R-3c", "property": "Raman spectrum", "method": {"name": "harmonic modes at Γ, from force constants by displacements in r²SCAN+U", "program": "The DFT code, with our own scripts for the modes and their symmetries", "known_error": "In our tests on 11 magnets with a gap, ten of them with a U, half of 62 measured Raman lines were met within 1.2%, and nine in ten within 3.8%."}, "notes": ["Only a few kinds of bond are examined in naming a mode's motion, so it may also stretch others.", "Scattering by magnons is left out.", "The remaining notes are on the crystal's structure and ground state.", "In our tests on oxides, the gap in r²SCAN with a U missed measured ones by 0.5 eV on average, and was about as often too wide as too narrow.", "r²SCAN+U can choose the wrong magnetic order, or give one to a crystal that really has none."], "structure": {"cell": {"a": 4.673, "c": 14.862}, "sites": [["Co", "6b", 0, 0, 0], ["C", "6a", 0, 0, 0.25], ["O", "18e", 0.275, 0, 0.25]], "relaxed_in": "r²SCAN+U (U = 2.3 eV on Co)", "starting_structure": "a measured one from the Crystallography Open Database"}, "values": {"lines_allowed_by_symmetry": 5, "strongest_line_cm-1": null, "strongest_line_percent_of_area": null, "strongest_line_efficiency_1e-9_per_cm_per_sr": null, "total_efficiency_1e-9_per_cm_per_sr": null, "lines": [{"frequency_cm-1": 216, "symmetry": "Eg", "kinetic_energy_and_motion": "O 82%, C 18%; shifts CO₃ groups"}, {"frequency_cm-1": 318, "symmetry": "Eg", "kinetic_energy_and_motion": "O 99%; turns CO₃ groups"}, {"frequency_cm-1": 726, "symmetry": "Eg", "kinetic_energy_and_motion": "O 94%; bends CO₃ groups"}, {"frequency_cm-1": 1094, "symmetry": "A1g", "kinetic_energy_and_motion": "O 100%; stretches C–O symmetrically"}, {"frequency_cm-1": 1411, "symmetry": "Eg", "kinetic_energy_and_motion": "C 76%, O 24%; stretches C–O antisymmetrically"}], "optical_modes_by_where_symmetry_allows_them": {"Raman": "A1g + 4Eg", "infrared": "3A2u + 5Eu", "neither Raman nor infrared": "2A1u + 3A2g"}}, "ground_state": {"method": "r²SCAN+U", "program": "dft", "energy_above_hull_meV_per_atom": 0, "magnetic_order": "antiferromagnetic"}, "notes_on_the_results": {"notes": ["This crystal's measured lines, matched by symmetry and order, are as quoted by Zhuravlev and Atuchin (PMC7698329).", "The lines' areas aren't calculated. The DFT code gives a magnet's only in a GGA, and in PBEsol without a U this one has no gap, or almost none.", "A separate calculation of its harmonic spectrum, by frozen waves, found no imaginary mode at its own wavevectors."]}, "run_times": {"this_property": ["r²SCAN+U finite-difference Γ-point phonons with their ground state (10 atoms, 100 k-points, spin-polarised): 4.2 min on 16 vCPUs (AMD EPYC).", "PBEsol single point (10 atoms, 100 k-points, spin-polarised): 9 s on 4 vCPUs (Intel Xeon).", "Together these used 68 vCPU-minutes."]}}